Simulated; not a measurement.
{"material": "amorphous SiO₂/largely crystalline HfO₂ with an oxide layer of 75% P and 25% Li", "family": "dipole layers between amorphous silica and largely crystalline hafnia", "design": {"dopant": "Li", "codopant": "P", "share": 75}, "added_cations_1e14_per_cm2": {"Li": 1.81, "P": 5.44}, "method": "Learned potentials made this structure. NEP89 quenched the two films, and PET-MAD relaxed them, and then, with every mass set to 25 u, melted the middle of the stack at 5000 K, held it at 3200 K for 4.5 ps, cooled it to 1400 K in 9 ps and then to 100 K, and relaxed it. r²SCAN at 500 eV (PAW, Γ point, dipole correction) then relaxed it for up to 12 steps, towards 0.12 eV/Å. Atoms tagged 0 stayed where the potentials put them, and those tagged 2 moved as one body. The undoped stacks' and crystalline oxides' values were calculated beforehand in the DFT code, with the same PAW files. A threshold shift is the vacuum step of a blank, which is the same stack with a layer of HfO₂, less this stack's. In trials with P alone, no chain of bonds joined the silica to the hafnia in 3 of 16 cells. The shift of such a cell is that of two separate faces with the oxide between them, and not of a bonded gate stack.", "check_against_measurements": "This method missed its check: for six elements, differences between mean shifts were 0.32 V off, where 0.25 was allowed and predicting no change gives 0.44. That supports a large change's direction, and not its size. The other quantities are unchecked. No measured shift was compared for Li. No measured shift was compared for P.", "limits": "There is no silicon channel, gate metal or fixed charge, and the layer was put at the interface by hand. The potentials have no explicit long-range electrostatics. PET-MAD's energies favour large dipoles more than r²SCAN's do, so it probably exaggerates differences between layers. The slab's free faces can set its gap. The melt's height is fixed by an assumed volume for each oxide, which the added thickness mostly repeats.", "note": "This is one small glass. Its step scatters from glass to glass by 0.6 to 1.2 V, depending on the layer, so only the mean of many is a prediction. A state's shares are as the DFT code divides it among the atoms, and another division would give other shares.", "zero_of_the_shifts": "The blank only adds HfO₂ to HfO₂, which should shift nothing, yet its vacuum step lies 0.26 ± 0.05 V from that of the stack with no layer, for an unknown cause. So the zero of these shifts is unsure by about that much, and those from the blank were mostly more negative than the measured ones.", "threshold_shift_of_all_cells_V": {"mean": -0.681, "standard_error": 0.123, "cells": 127, "mean_from_the_stack_with_no_layer": -0.417}, "r2SCAN": {"vacuum_step_hafnia_less_silica_eV": -3.672, "slab_gap_eV": 1.403, "highest_filled_state_shares": {"O": 0.93, "Si": 0.05, "Hf": 0.0, "P": 0.0, "Li": 0.02}, "lowest_empty_state_shares": {"O": 0.41, "Si": 0.0, "Hf": 0.59, "P": 0.0, "Li": 0.0}, "threshold_shift_V": 2.045, "largest_force_left_eV_per_angstrom": 0.079, "dopants": {"Li": {"effective_coordination_number": 2.72, "oxygen_bond_angstrom": 1.949, "share_of_its_oxygens_on_Si": 0.33, "share_of_its_oxygens_on_Hf": 0.0}, "P": {"effective_coordination_number": 3.69, "oxygen_bond_angstrom": 1.531, "share_of_its_oxygens_on_Si": 0.05, "share_of_its_oxygens_on_Hf": 0.59}}, "Si_O_Si_bridges": 47, "oxygens_on_one_Si": 2, "O_O_bonds": 0}, "structure_from_the_learned_potentials": {"cell_angstrom": [10.5, 10.5, 30.0], "elements": "O O O Si O Si Si Si O O O O O O Si O Si Si O O O O O O Si O Si O O Si Si Si O Si O O O Si Si O O O O O O O O Si O O O Si O Si O O O O O O Si O Si O Si O Si O Si O Si O O O O O O O Hf O O O O O O Hf Hf Hf O Hf O Hf O O Hf O O O O O O O O O O Hf O O Hf O O O O Hf O Hf Hf O O O O Hf O Hf O O Hf O O O Hf Hf O O Hf Hf Hf Hf O Hf Hf O O Hf O P O O P O O P O Li O O P O P O O O P O O O O Li", "tags": "101000111111111001111000110001010101111100111011101011100000001001110000112112112122122211111222121211211222112211112222212112211111212222212221111111111111111111111111", "positions_angstrom": [[5.615, 7.763, 11.543], [4.009, 0.845, 5.914], [9.497, 0.521, 11.222], [4.506, 9.771, 6.029], [3.148, 3.468, 6.381], [2.521, 4.906, 6.977], [2.888, 5.002, 9.917], [9.182, 2.949, 9.41], [7.916, 3.104, 10.34], [9.484, 5.456, 11.891], [10.105, 2.201, 12.952], [10.002, 8.877, 12.429], [1.37, 5.299, 10.433], [7.788, 6.344, 13.993], [6.676, 3.858, 11.011], [4.399, 2.02, 8.274], [7.486, 9.611, 6.22], [4.175, 2.265, 9.879], [9.304, 9.833, 15.646], [3.543, 0.844, 10.327], [7.306, 9.713, 12.114], [7.993, 0.663, 6.079], [10.472, 0.589, 6.463], [8.596, 8.468, 5.806], [5.796, 9.389, 11.534], [7.173, 4.179, 12.515], [9.773, 7.464, 6.362], [3.448, 8.718, 5.317], [9.188, 4.302, 8.491], [3.012, 0.094, 11.662], [3.411, 1.947, 6.976], [8.35, 5.182, 13.125], [0.634, 7.739, 5.472], [0.162, 1.582, 11.574], [2.069, 1.305, 7.634], [2.265, 9.178, 11.914], [1.172, 6.87, 12.542], [8.825, 9.593, 11.539], [0.628, 5.486, 11.886], [6.334, 5.317, 10.36], [2.666, 6.396, 6.269], [0.243, 10.16, 8.859], [8.788, 8.822, 10.079], [3.089, 3.424, 10.198], [1.682, 1.08, 11.93], [9.349, 5.873, 6.289], [5.824, 9.834, 9.959], [0.913, 8.289, 11.846], [0.733, 8.01, 10.253], [8.902, 1.745, 8.357], [5.47, 2.778, 10.738], [9.834, 4.478, 7.002], [3.883, 6.061, 10.63], [0.063, 3.467, 13.8], [0.018, 2.636, 10.311], [1.863, 9.152, 7.158], [10.144, 7.732, 7.938], [6.03, 9.548, 5.447], [9.42, 3.087, 6.197], [0.948, 4.583, 7.151], [9.185, 1.55, 6.757], [3.348, 5.159, 8.335], [5.389, 6.636, 10.387], [7.209, 9.273, 7.783], [2.166, 7.961, 6.043], [0.884, 2.962, 15.105], [10.179, 8.674, 9.247], [9.248, 4.281, 14.23], [1.078, 0.036, 7.519], [4.611, 9.432, 7.626], [5.838, 8.989, 8.581], [5.655, 7.423, 8.969], [4.364, 1.359, 17.375], [3.252, 4.432, 20.85], [1.755, 4.328, 24.63], [6.372, 2.719, 18.846], [7.545, 4.334, 17.219], [4.194, 0.819, 24.68], [10.177, 1.005, 19.02], [8.864, 6.001, 19.046], [1.79, 2.582, 22.674], [1.109, 4.317, 12.908], [1.754, 0.828, 24.627], [7.006, 7.823, 24.631], [0.601, 0.613, 20.952], [5.631, 4.322, 23.157], [0.383, 4.325, 23.155], [8.299, 6.071, 24.255], [0.718, 4.411, 21.069], [7.438, 2.604, 20.626], [6.298, 9.789, 18.724], [2.141, 6.122, 20.602], [5.998, 10.051, 16.109], [4.196, 4.321, 24.681], [5.631, 0.82, 23.158], [9.444, 0.824, 24.683], [5.304, 7.96, 17.392], [1.792, 9.573, 22.673], [7.379, 1.801, 16.687], [9.447, 4.323, 24.68], [1.634, 0.234, 18.639], [0.637, 7.875, 20.987], [9.762, 2.576, 22.865], [3.258, 0.674, 20.812], [8.495, 8.012, 20.417], [8.298, 9.571, 24.256], [9.768, 9.576, 22.867], [4.514, 2.571, 22.867], [7.353, 9.622, 20.599], [3.857, 2.602, 19.491], [7.041, 6.074, 22.671], [9.766, 6.074, 22.861], [3.267, 7.886, 20.826], [4.724, 4.428, 19.285], [5.972, 7.967, 20.954], [10.128, 4.382, 19.276], [8.296, 2.573, 24.258], [4.516, 9.57, 22.865], [7.042, 9.568, 22.674], [7.006, 4.325, 24.627], [1.756, 7.822, 24.624], [4.675, 0.836, 19.292], [1.792, 6.07, 22.668], [10.113, 7.591, 19.094], [6.069, 6.053, 19.198], [4.516, 6.071, 22.864], [0.38, 0.827, 23.157], [5.991, 0.846, 20.932], [1.577, 8.4, 18.68], [6.005, 4.214, 20.998], [2.042, 9.552, 20.601], [2.249, 2.616, 20.688], [9.448, 7.821, 24.677], [8.514, 0.777, 20.375], [0.383, 7.822, 23.152], [5.634, 7.82, 23.158], [3.047, 6.07, 24.253], [3.046, 2.573, 24.256], [4.196, 7.82, 24.681], [7.484, 6.059, 20.546], [3.047, 9.57, 24.255], [7.04, 2.572, 22.674], [7.003, 0.822, 24.627], [4.723, 7.638, 19.325], [8.746, 2.673, 18.703], [9.193, 8.974, 16.802], [0.227, 4.099, 17.25], [9.497, 9.641, 18.282], [2.276, 9.534, 17.858], [0.859, 5.977, 19.073], [7.685, 8.421, 17.125], [0.827, 2.85, 16.629], [4.47, 3.914, 17.317], [7.996, 5.629, 15.727], [9.959, 7.665, 17.01], [0.091, 1.593, 17.048], [3.923, 2.65, 16.62], [4.544, 10.18, 12.269], [7.496, 2.914, 17.64], [3.55, 6.088, 19.014], [2.349, 2.737, 17.002], [3.655, 9.523, 18.775], [6.27, 9.114, 17.186], [8.562, 4.249, 20.763], [2.405, 9.48, 16.421], [0.799, 2.654, 19.35], [4.279, 2.504, 15.198], [5.942, 1.281, 15.452]]}, "structure_after_r2SCAN": {"cell_angstrom": [10.5, 10.5, 30.0], "elements": "O O O Si O Si Si Si O O O O O O Si O Si Si O O O O O O Si O Si O O Si Si Si O Si O O O Si Si O O O O O O O O Si O O O Si O Si O O O O O O Si O Si O Si O Si O Si O Si O O O O O O O Hf O O O O O O Hf Hf Hf O Hf O Hf O O Hf O O O O O O O O O O Hf O O Hf O O O O Hf O Hf Hf O O O O Hf O Hf O O Hf O O O Hf Hf O O Hf Hf Hf Hf O Hf Hf O O Hf O P O O P O O P O Li O O P O P O O O P O O O O Li", "tags": "101000111111111001111000110001010101111100111011101011100000001001110000112112112122122211111222121211211222112211112222212112211111212222212221111111111111111111111111", "positions_angstrom": [[5.621, 7.753, 11.551], [4.009, 0.845, 5.914], [9.487, 0.534, 11.293], [4.506, 9.771, 6.029], [3.148, 3.468, 6.381], [2.521, 4.906, 6.977], [2.909, 4.991, 9.904], [9.184, 2.946, 9.409], [7.915, 3.098, 10.337], [9.53, 5.396, 11.866], [10.233, 2.167, 13.038], [10.032, 8.855, 12.412], [1.384, 5.291, 10.394], [7.91, 6.349, 13.973], [6.689, 3.852, 11.024], [4.399, 2.02, 8.274], [7.486, 9.611, 6.22], [4.19, 2.263, 9.874], [10.083, 10.257, 15.797], [3.571, 0.835, 10.317], [7.322, 9.682, 12.139], [7.993, 0.663, 6.079], [10.472, 0.589, 6.463], [8.596, 8.468, 5.806], [5.813, 9.375, 11.536], [7.225, 4.15, 12.534], [9.773, 7.464, 6.362], [3.448, 8.718, 5.317], [9.188, 4.302, 8.491], [3.037, 0.07, 11.634], [3.411, 1.947, 6.976], [8.41, 5.162, 13.099], [0.634, 7.739, 5.472], [0.188, 1.567, 11.597], [2.069, 1.305, 7.634], [2.295, 9.148, 11.844], [1.195, 6.853, 12.518], [8.839, 9.582, 11.544], [0.668, 5.475, 11.843], [6.357, 5.323, 10.402], [2.666, 6.396, 6.269], [0.243, 10.16, 8.859], [8.796, 8.836, 10.084], [3.1, 3.417, 10.2], [1.711, 1.05, 11.922], [9.349, 5.873, 6.289], [5.843, 9.826, 9.968], [0.937, 8.269, 11.806], [0.73, 7.977, 10.227], [8.902, 1.745, 8.357], [5.474, 2.781, 10.756], [9.834, 4.478, 7.002], [3.898, 6.046, 10.631], [0.173, 3.487, 13.801], [0.007, 2.631, 10.349], [1.863, 9.152, 7.158], [10.144, 7.732, 7.938], [6.03, 9.548, 5.447], [9.42, 3.087, 6.197], [0.948, 4.583, 7.151], [9.185, 1.55, 6.757], [3.348, 5.159, 8.335], [5.398, 6.634, 10.385], [7.209, 9.273, 7.783], [2.166, 7.961, 6.043], [1.098, 3.133, 15.112], [10.178, 8.676, 9.235], [9.338, 4.271, 14.239], [1.078, 0.036, 7.519], [4.611, 9.432, 7.626], [5.838, 8.989, 8.581], [5.655, 7.423, 8.969], [4.852, 1.694, 17.546], [4.052, 4.807, 20.926], [2.631, 4.679, 24.734], [7.106, 2.944, 18.931], [8.159, 4.626, 17.342], [5.07, 1.17, 24.784], [10.973, 1.346, 19.147], [9.649, 6.325, 19.118], [2.666, 2.932, 22.777], [1.184, 4.321, 12.868], [2.63, 1.179, 24.73], [7.883, 8.174, 24.735], [1.467, 1.028, 21.091], [6.508, 4.673, 23.261], [1.259, 4.676, 23.259], [9.176, 6.422, 24.359], [1.542, 4.744, 21.166], [8.22, 2.941, 20.712], [7.074, 10.103, 18.84], [2.944, 6.482, 20.675], [6.685, 10.448, 16.261], [5.073, 4.672, 24.785], [6.507, 1.171, 23.262], [10.32, 1.175, 24.786], [6.086, 8.285, 17.478], [2.668, 9.924, 22.776], [8.183, 2.093, 16.774], [10.323, 4.674, 24.784], [2.386, 0.527, 18.784], [1.456, 8.217, 21.087], [10.639, 2.927, 22.969], [4.093, 0.977, 20.897], [9.309, 8.33, 20.528], [9.174, 9.922, 24.36], [10.644, 9.927, 22.971], [5.391, 2.922, 22.971], [8.186, 9.966, 20.686], [4.725, 2.945, 19.727], [7.918, 6.425, 22.775], [10.642, 6.424, 22.965], [4.09, 8.241, 20.933], [5.486, 4.781, 19.357], [6.8, 8.32, 21.069], [10.928, 4.708, 19.342], [9.173, 2.924, 24.361], [5.392, 9.921, 22.968], [7.919, 9.918, 22.778], [7.882, 4.676, 24.731], [2.632, 8.173, 24.728], [5.479, 1.18, 19.373], [2.668, 6.421, 22.772], [10.894, 7.913, 19.168], [6.856, 6.396, 19.316], [5.393, 6.422, 22.968], [1.256, 1.178, 23.261], [6.82, 1.174, 21.055], [2.375, 8.704, 18.77], [6.831, 4.554, 21.088], [2.86, 9.884, 20.694], [3.046, 2.942, 20.788], [10.324, 8.172, 24.781], [9.342, 1.131, 20.532], [1.259, 8.173, 23.256], [6.511, 8.171, 23.261], [3.923, 6.421, 24.357], [3.922, 2.924, 24.36], [5.072, 8.171, 24.785], [8.298, 6.381, 20.636], [3.924, 9.92, 24.359], [7.916, 2.922, 22.778], [7.879, 1.173, 24.731], [5.542, 7.995, 19.434], [9.485, 3.013, 18.808], [9.947, 9.369, 16.923], [0.908, 4.37, 17.298], [10.202, 10.002, 18.438], [3.05, 9.859, 17.954], [1.644, 6.3, 19.156], [8.442, 8.802, 17.176], [1.407, 3.118, 16.593], [4.99, 4.216, 17.47], [8.314, 5.62, 15.604], [10.732, 8.072, 17.121], [0.805, 1.864, 17.199], [4.574, 2.953, 16.677], [4.556, 10.17, 12.271], [8.231, 3.2, 17.735], [4.347, 6.468, 19.108], [2.97, 3.048, 16.674], [4.43, 9.853, 18.854], [7.019, 9.46, 17.27], [9.383, 4.575, 20.855], [3.143, 9.864, 16.517], [1.623, 3.003, 19.415], [5.188, 2.812, 15.35], [6.791, 1.643, 15.397]]}, "run_times": ["melt and quench of 2 cells with the learned potential PET-MAD, 64 runs (168 atoms): 2,181 to 4,657 s each on 4 vCPUs (AMD EPYC, Intel Xeon).", "r²SCAN relaxation, 128 runs (168 atoms): 106 to 568 s each on 16 vCPUs (AMD EPYC, Intel Xeon).", "HSE06 single point, 4 runs (168 atoms): 390 to 736 s each on 16 vCPUs (AMD EPYC, Intel Xeon)."]}